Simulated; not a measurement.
{"formula": "Ba2SrCa", "space_group": "F-43m", "property": "orbital make-up of the electronic states", "method": {"name": "r²SCAN, with Löwdin's projections of the states", "program": "our DFT code", "known_error": "In our tests on 61 crystals, our DFT code and VASP agreed within 0.05 eV on a centre and 1 point on a share nine times in ten, but another choice of orbitals often changes a share by 10 to 60% of itself, and typically moves a centre by 0.1 eV, or by 0.3 for an early metal's d and 0.7 for a metal's p."}, "notes": ["Our DFT code projects the states on free atoms' orbitals, made orthogonal by Löwdin's method, and our own script averages over energy, so counts and shares are approximate."], "caution": "Some of these results are doubtful; see the notes after them.", "structure": {"cell": {"a": 9.641}, "sites": [["Ba", "4a", 0, 0, 0], ["Ba", "4c", 0.25, 0.25, 0.25], ["Sr", "4b", 0.5, 0.5, 0.5], ["Ca", "4d", 0.75, 0.75, 0.75]], "relaxed_in": "r²SCAN", "starting_structure": "a calculated one from the Open Quantum Materials Database"}, "values": {"filled_shells": null, "shares_at_the_fermi_level_percent": null}, "ground_state": {"method": "r²SCAN", "program": "our DFT code", "energy_above_hull_meV_per_atom": 23, "magnetic_order": "antiferromagnetic"}, "notes_on_the_results": {"notes": ["A run for this analysis departs from the ground state's: a moment differs by 0.17 μB. So one of the two isn't converged, or they are in different states. For that reason its figures, which follow, don't count as the crystal's values. Filled states per atom, of the shells that this analysis covers, with their centre, and in brackets their mean energies around the 10% and the 90% mark: Ba 5p, 6.0 electrons at −14.65 eV (−14.83 to −14.47). Energies are from the Fermi level, and states are counted down to −17 eV. A shell may have gaps between its marks, and a little weight in a distant band can pull either one far out.", "A run for this analysis departs from the ground state's: a moment differs by 0.17 μB. So one of the two isn't converged, or they are in different states. For that reason its figures, which follow, don't count as the crystal's values. States at the Fermi level, per eV and per atom of each element: Ba 5d 0.832, Sr 4d 0.669 and Ca 3d 0.421. So the states there are 51% Ba 5d, 21% Sr 4d, 13% Ca 3d and 15% in other orbitals. The d shells of Ba, Sr and Ca are wide enough to take in part of their neighbours' states, so their shares can be too high. All the states, of both spins, per eV and atom: 0.809 at the Fermi level. Below it they average 1.353 over 0.3 eV and 0.966 over 1.5 eV, and above it 1.495 and 1.896. Within 1.5 eV of the Fermi level, and averaged over about 0.1 eV, that density is highest (2.76) at +0.60 eV. It is lowest (0.46) at −1.10 eV.", "The remaining notes are on the crystal's structure and ground state.", "Only some starts reach its moments, and DFT often gives such a metal moments that the real one lacks, so this one's may not be real.", "In its magnetic order, a distortion strains the crystal by up to 0.2% and shifts atoms by up to 0.05 Å, which is averaged out in the structure that is given."]}, "run_times": {"this_property": ["Our DFT code, r²SCAN single point with density of states, 8 runs (8 atoms, 11×11×11 k-mesh for the density of states, spin-polarised): from 2.1 min (6×6×6 k-mesh) to 4.0 min (9×9×9 k-mesh) on 16 vCPUs (AMD EPYC), summing to 23 min.", "Of these, the runs added for the analysis of the shells (methods run: r²SCAN) used 3.1 vCPU-hours.", "Of these, the runs added for the analysis of the Fermi level (methods run: r²SCAN) used 3.1 vCPU-hours.", "A calculation may also rest on runs that weren't added for it."]}}